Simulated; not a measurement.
{"formula": "MgHgZn2Se4", "space_group": "I-42m", "property": "point defect", "of": {"defect": "Li on Mg's site"}, "method": {"name": "r²SCAN+rVV10 supercell at one k-point, searched from several starting structures in PBEsol, corrected for its size, and set against HSE06's band edges", "program": "VASP 6.6.1, with our DFT code for the band edges and the permittivity, and pydefect 0.10.1 for the correction", "known_error": "Twenty-four acceptors' levels were 0.26 eV from measured ones on average, and mostly too deep; formation energies were 0.5 eV off for Schottky and Frenkel pairs, nearly all in halides, and a like calculation of neutral oxygen vacancies was 0.8 eV off."}, "notes": ["Charges from +1 to −1 were calculated, in a supercell of 48 atoms whose images lie 10.9 Å apart. There, at one mean-value k-point, away from Γ, VASP relaxed nine defect structures with PBEsol, and then, with r²SCAN+rVV10, the best at each charge that the defect held. A relaxation stops, often at its first step in the second functional, once it is predicted to gain under 4 meV more in the first or 8 meV in the second, and that gain is counted. One that runs out of steps may have up to 50 meV left. The size correction (after Kumagai and Oba) uses a static permittivity of 10.7 to 10.8 by axis.", "This Li has no valence electron left to give once the defect's charge is −1, so at +1 the further holes are on the host's atoms. Only the nearest neighbours are listed, so longer bonds may be left out.", "The remaining notes are on the crystal's structure and ground state.", "The gap in r²SCAN+rVV10 is typically 20 to 30% too narrow, by our tests.", "With spin–orbit coupling a gap in r²SCAN+rVV10 is usually too narrow, so it needn't be nearer the real one than the gap without."], "structure": {"cell": {"a": 5.789, "c": 11.845}, "sites": [["Mg", "2a", 0, 0, 0], ["Hg", "2b", 0, 0, 0.5], ["Zn", "4d", 0, 0.5, 0.25], ["Se", "8i", 0.2421, 0.2421, 0.1352]], "relaxed_in": "r²SCAN+rVV10", "starting_structure": "a calculated one from the Alexandria database"}, "values": {"host_band_gap_eV": 1.98, "stable_charges": [1, -1], "transition_levels": [{"charges": "+1/-1", "above_valence_band_eV": 0.26, "below_conduction_band_eV": 1.72}], "formation_energy_with_fermi_level_at_valence_band_top_eV": {"+1": 0.59, "-1": 1.11}, "formation_energy_with_fermi_level_in_mid_gap_eV": 0.13, "growth_for_these_energies": {"favours_the_defect": "most", "chemical_potentials_from_elements_at_0_K_eV": {"Li": -2.1, "Mg": -2.88}, "in_equilibrium_with": ["the phases into which the crystal would decompose, in its place", "solid MgSe from the Materials Project", "solid Li₂Se from the Materials Project", "solid MgSe₂ from the Materials Project"]}}, "ground_state": {"method": "r²SCAN+rVV10", "program": "our DFT code", "energy_above_hull_meV_per_atom": 29, "magnetic_order": "none"}, "notes_on_the_results": {"notes": ["Aligned by the mean electrostatic potential, HSE06's valence-band top lies 0.30 eV below r²SCAN+rVV10's, and its conduction-band bottom 0.23 eV above r²SCAN+rVV10's, whose gap is 1.44 eV with the supercell's settings. These values leave out spin–orbit coupling, which narrows the ground state's gap by 0.11 eV. Unless it is said below, a deep level stays put while those edges move, so its depth changes by that edge's shift.", "The level (+1/−1) takes more than one electron at once (negative U), and there the charge 0 lies 0.18 eV higher by a hydrogen-like estimate.", "At a charge of −1, it has 4 Se at 2.47 Å, where Mg had 4 Se at 2.55 Å. At a charge of +1, it has 4 Se at 2.38 to 2.53 Å, where Mg had 4 Se at 2.55 Å, and lies 0.4 Å off the site, and 2 Se atoms have moved 0.8 Å off their sites, and two Se have formed a bond of 2.45 Å.", "These energies put the crystal 29 meV per atom above its competing phases of other formulas, which is within the functional's error, so it is taken as level with them, which narrows the chemical potentials' range or fixes them.", "With the Fermi level less than 0.86 eV below the conduction-band bottom its energy is below zero, so it would form until it had pushed the Fermi level back."]}, "run_times": {"this_property": ["Our DFT code, r²SCAN single point, 2 runs (8 atoms): 5 s (75 k-points) and 17 s (200 k-points) on 4 vCPUs (AMD EPYC).", "Our DFT code, r²SCAN single point with band energies, 2 runs (8 atoms, 75 k-points): 11 s (bands at 3 k-points) and 13 s (bands at 49 k-points) on 4 vCPUs (AMD EPYC).", "Our DFT code, HSE06 single point (8 atoms, 75 k-points): 39 s on 16 vCPUs (AMD EPYC).", "Our DFT code, r²SCAN single point with band energies (8 atoms, 5×5×5 k-mesh, bands at 4 k-points): 11 s on 4 vCPUs (AMD EPYC).", "Our DFT code, r²SCAN DFPT Γ-point phonons, permittivity and Born charges with their ground state (8 atoms, 147 k-points, further k-points of its own for the field's response): 54 s on 16 vCPUs (AMD EPYC).", "pydefect, finite-size charge corrections, 8 runs: 2 to 4 s each on 4 vCPUs (AMD EPYC), summing to 26 s.", "Its runs, timed or not, include those on the perfect crystal, and any on an element, but not those behind its hull of competing phases."]}}